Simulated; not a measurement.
{"formula": "CsRbAu2Hg2", "space_group": "P-3m1", "property": "Mössbauer parameters", "of": {"nucleus": "197Au"}, "method": {"name": "r²SCAN", "program": "dft", "known_error": "Those of linear gold(I) were 11 to 38% too small, and those of square-planar gold(III) up to 1.9 mm/s off, most of all where the measured one is near zero."}, "notes": ["Spin–orbit coupling is left out, which can move the gradients at and beside Au and Hg. In our tests it moved some heavy elements' by next to nothing, and Bi's in Bi₂Se₃ by over half.", "The line was fitted to shifts from −1.47 to +2.45 mm/s, so one outside that range may be further off."], "values": {"sites": {"Au": {"isomer_shift_mm_per_s": null, "quadrupole_splitting_mm_per_s": 1.87, "Vzz_1e21_V_per_m2": 17.6, "asymmetry": 0, "Vzz_axis": "along c"}}}, "structure": {"cell": {"a": 4.969, "c": 9.542}, "sites": [["Cs", "1a", 0, 0, 0], ["Rb", "1b", 0, 0, 0.5], ["Au", "2d", "1/3", "2/3", 0.2651], ["Hg", "2d", "1/3", "2/3", 0.7355]], "relaxed_in": "r²SCAN", "starting_structure": "a calculated one from the Alexandria database"}, "ground_state": {"method": "r²SCAN", "program": "dft", "energy_above_hull_meV_per_atom": 9, "magnetic_order": "none"}, "notes_on_the_results": {"notes": ["The parameters are for atoms at rest. Velocities are for the γ ray of 77.3 keV. The splitting has the sign of eQVzz, for the ground level's tabulated quadrupole moment Q of +547 mb (Stone, IAEA, INDC(NDS)-0833, 2021).", "At Au the isomer shift comes out as +5.43 mm/s.", "By Löwdin's projections in the DFT code, Au's d orbitals hold 9.86 electrons, and dxy + dx²−y² − (dxz + dyz)/2 − dz² is −0.01, with z along the axis of Vzz. These counts move charge from anions to cations, so they compare only between sites with like neighbours, and to about 0.03 electron. A positive imbalance makes Vzz more positive, but uneven p orbitals, which aren't counted, often outweigh it.", "The isomer shift is against a source in Pt, from the density at the nucleus by a straight line that is fitted to the measured shifts of 12 sites. It misses those by nearly a fifth of their range, so the shift isn't given as a value."]}, "run_times": {"this_property": ["r²SCAN single point with electric field gradients (6 atoms, 2,601 k-points): 39 s on 4 vCPUs (Intel Xeon).", "r²SCAN single point with electric field gradients on a coarser k-mesh as a check (6 atoms, 1,125 k-points): 17 s on 4 vCPUs (Intel Xeon).", "r²SCAN single point (6 atoms, 576 k-points): 23 s on 4 vCPUs (Intel Xeon).", "Together these used 5.3 vCPU-minutes."]}}